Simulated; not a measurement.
{"formula": "Cs3BaCa2Cl9", "space_group": "P-3m1", "property": "spin–orbit splittings at the band edges", "method": {"name": "r²SCAN with spin–orbit coupling", "program": "dft", "known_error": "In our tests on 11 semiconductors with no atom heavier than tellurium, r²SCAN's split-off energies were typically 5% under the measured ones (in Carrier and Wei, arXiv:cond-mat/0403409), while its gaps are usually too narrow, and its spin splittings have had only one test against measurement (Sakano et al., arXiv:1205.3005)."}, "notes": ["The bands, and so the gap, were made self-consistent with spin–orbit coupling, with no atom moved.", "The crystal has an inversion, which with time reversal keeps every level twofold, so no band's spins are split.", "The remaining notes are on the crystal's structure and ground state.", "The gap of a halide in r²SCAN+rVV10 is typically 25 to 35% too narrow, by our tests."], "values": {"r²SCAN_gap_without_the_coupling_eV": 5.86, "r²SCAN_gap_with_the_coupling_eV": 5.84, "valence_top_at": "A", "conduction_bottom_at": "Γ", "valence_spin_splitting_meV": 0, "valence_spin_splitting_coefficient_α_eV_Å": 0, "conduction_spin_splitting_meV": 0, "conduction_spin_splitting_coefficient_α_eV_Å": 0}, "structure": {"cell": {"a": 7.774, "c": 9.799}, "sites": [["Cs", "1a", 0, 0, 0], ["Cs", "2d", "1/3", "2/3", 0.3105], ["Ba", "1b", 0, 0, 0.5], ["Ca", "2d", "1/3", "2/3", 0.846], ["Cl", "3e", 0.5, 0, 0], ["Cl", "6i", 0.1726, 0.8274, 0.6867]], "relaxed_in": "r²SCAN+rVV10", "starting_structure": "a calculated one from the Alexandria database"}, "ground_state": {"method": "r²SCAN+rVV10", "program": "dft", "energy_above_hull_meV_per_atom": 45, "magnetic_order": "none"}, "notes_on_the_results": {"notes": ["Without the coupling, the valence edge at A has three levels within 17 meV. With it, the second pair of levels there lies 14 meV lower than the first, and the third 70 meV lower. The closest fit to one threefold level has a split-off energy of 61 meV. That doesn't count as a value, since without the coupling another level lies only 229 meV beyond them, and may be among those pairs.", "Without the coupling, the conduction edge isn't a threefold level that lies clear of the other bands, so it gets no split-off energy."]}, "run_times": {"this_property": ["r²SCAN single point, 2 runs (15 atoms): 11 s (18 k-points) and 21 s (100 k-points) on 4 vCPUs (Intel Xeon).", "r²SCAN single point with band energies, 2 runs (15 atoms, 18 k-points): 13 s (bands at 31 k-points) and 19 s (bands at 44 k-points) on 16 vCPUs (Intel Xeon).", "r²SCAN+SOC single point with band energies (15 atoms, 18 k-points, with a search for the band edges over many further k-points): 21 s on 16 vCPUs (Intel Xeon).", "Together these used 16 vCPU-minutes."]}}